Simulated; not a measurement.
{"subject": "A step of wet etching: the Ge–Ge bond of Ge(GeH₃)(OH)₂–GeH₃, attacked in water by OH⁻, with 1 further water molecule", "context": "The cluster is a free molecule that stands for one site of germanium, with no lattice to hold it. The etchant is met in TMAH, KOH and ammonia baths. Clusters and etchants are crossed systematically, so this needn't be a workable etch, and one step's rate isn't a film's etch rate.", "cluster_smiles": "[OH][Ge:1]([OH])([GeH3])[GeH3:2]", "etchant_smiles": "[OH-:3]", "numbered_atoms": "1 is the centre, 2 leaves it, and 3 or an atom like it attacks. Protons on N, O, S and halogens are free to move, so the names are of the starting forms.", "total_charge": -1, "method": {"search": "A learned potential (OrbMol-v2), with a correction for the solvent that we fitted to DFT, searched at random for the complexes, intermediates and saddles, with protons passing directly or by way of the other molecules. It kept only paths on which the named etchant breaks the named bond, though a water may bind the centre too, and which leave the cluster's other bonds whole. So an attack by another of the molecules, on another bond or on a capping group may be faster. Most of that search ran on a quicker network that we taught to copy the potential, which then refined the lowest. All structures are closed shells, so no path by way of radicals, or of the solid's own electrons and holes, was searched.", "structures_and_vibrations": "B3LYP-D4 in PySCF, in a C-PCM continuum of water with SMD's radii (but at least 2 Å for metals), then converged the lowest candidates, followed each saddle downhill to both its ends by relaxations in short steps, and gave the vibrations, by differences of its forces. Its basis is def2-SVP on H to F, and def2-TZVP on heavier atoms without the main groups' f functions, with diffuse functions on N, chalcogens and halogens. Every structure, vibration and energy here is from DFT or beyond. ", "energies": "Final energies are single points by PySCF, in the def2-TZVPD basis with density fitting, in SMD's continuum of water at 25 °C, with SMD18's radii for Br and I and at least 2 Å for each metal. Elements past Kr have def2's scalar-relativistic core potentials, and there is no other relativity, no spin–orbit coupling and no counterpoise correction. The second continuum is C-PCM, with 1.2 times the van der Waals radii (1.32 Å for H, and at least 2.4 Å for metals) and no surface tensions. The values in a vacuum are on the same structures. There most ions with two or more negative charges don't bind their last electrons, which only the basis holds in. CCSD(T) is a composite estimate of its basis limit in a vacuum, with ωB97M-V's solvation energy added: Hartree–Fock in quadruple zeta, MP2's correlation extrapolated from triple and quadruple zeta (both by PySCF), and Psi4's DLPNO-CCSD(T) less its local MP2 in triple zeta, with its normal cut-offs, but for a tight one on pairs and looser ones on triples. The bases are jun-cc-pV(n+d)Z for H, B to F and Al to Cl, cc-pwCVnZ for the d block, and aug-cc-pwCVnZ less its highest diffuse shell for the heavier p block, with core potentials from Cu on. The d block's outer cores and the heavier p block's d shells are correlated, and other cores are frozen. On 14 small reactions of ours, the local approximation was 0.014 eV (0.6% of their mean size) from canonical CCSD(T) on average, and at most 0.04 eV (3%), and bound every complex a little too weakly.", "charges_and_bond_orders": "Charges, Wiberg's bond orders (both in intrinsic atomic orbitals) and frontier levels are ωB97M-V's in SMD. Atoms are numbered by their lines in that point's own structure, and angles are in degrees.", "free_energies": "A free energy adds to each method's energy the zero-point and thermal terms of a rigid rotor and harmonic oscillator, with Grimme's free-rotor entropy for soft modes, at 1 mol/L. Each state is the lowest arrangement that was found for it, with no symmetry number or entropy of conformers, so values are for one bond. Changes of conformer and of hydrogen bonds, the moves of protons away from an intermediate's centre or within the reactants' and products' complexes, and a metal's uptake of water are all taken to be fast.", "barriers_and_rates": "The barrier is the largest rise in free energy along the path, from the separate reactants, their complex, or any intermediate that is reached before that rise's top. B3LYP-D4, with estimated thermal terms, judges which minima off the path are so reached. But where such a minimum seemed deep enough to raise the barrier, and its way in lay within about 30 kJ/mol of that top, ωB97M-V at 25 °C settles it for all methods. Every method's barrier is along the path that is lowest by ωB97M-V, which needn't be its own lowest. Rates are Eyring's, with no tunnelling or recrossing. The continuum is that of pure water at 25 °C at every temperature, which is a rough stand-in for a hot or concentrated bath, and its own entropy is counted in the energy. Bringing molecules together costs a gas's entropy here, so a barrier from the separate reactants probably grows too fast with temperature, by roughly 15 kJ/mol in 100 K, and these rates give no reliable activation energy."}, "known_errors": "These calculations missed their check against measurements, in every method. On 31 measured rates of molecules in water, ωB97M-V's barriers are 13 kJ/mol (17%) off on average, which is over a hundredfold in rate. It orders 49 of 53 clearly different pairs of molecules' rates rightly, but its differences are about as far off as the measured ones are large. Against 19 etch rates of Si, Ge and their compounds, each taken as one site's barrier, it's 27 kJ/mol (30%) off, and orders only 16 of 21 clear pairs rightly, so it doesn't predict selectivities. Its 22 activation energies are 30 kJ/mol (51%) too low on average. No molecule tested an oxidation, fluoride's attack on Si, or any bond of Si or Ge but Si–O, and nothing tested HfO₂, ZrO₂, a low-k film or any III–V compound but AlN. For bonds of Ge, ωB97M-V rightly makes SiGe slower than Si in TMAH, but with a barrier 40 kJ/mol (46%) too high. That of Ge in H₂O₂ is 57 (83%) too high, which wrongly makes it slower than Si there, though it really etches far faster. The continuum alone hydrates a small ion too weakly, so with few waters the separate reactants lie too high, by tens of kJ/mol where there are none, and the levels above them are too low. The barrier can still be much higher, with so little water to carry a proton or hydrate the group that leaves. Water's own path also runs in such a bath, so a barrier above water's doesn't mean that this etchant slows the step. In our own tests, three new searches in place of the one, with an earlier and less thorough way of following them up, moved 102 barriers by 4 kJ/mol (6%) on average, 13 of them by over 10, and by at most 26. Converging and vibrating the structures again in a triple-zeta basis on every atom moved 21 smaller cases' barriers by 1.2 kJ/mol (1.4%) on average, and by at most 4. The forces leave out the grid's response. Adding it, on a finer grid, moved 34 structures' free energies by 0.3 kJ/mol on average (0.4% of a typical barrier), and by at most 3.", "separate_reactants": {"about": "The zero of every level is the cluster alone at 1 mol/L, and the etchant together with its waters at 1 mol/L, each in the continuum.", "cluster": {"centre": "Ge2", "centre's_charge": 0.92, "centre's_neighbours": [{"atoms": "Ge2–Ge5", "group": "GeH₃, which leaves", "length_ang": 2.448, "bond_order": 0.93, "charge": 0.25}, {"atoms": "Ge2–O1", "group": "OH", "length_ang": 1.833, "bond_order": 0.74, "charge": -0.89, "hydrogen_bonds_accepted": 0, "angle_from_the_leaving_atom": 109}, {"atoms": "Ge2–O3", "group": "OH", "length_ang": 1.833, "bond_order": 0.74, "charge": -0.89, "hydrogen_bonds_accepted": 0, "angle_from_the_leaving_atom": 109}, {"atoms": "Ge2–Ge4", "group": "GeH₃", "length_ang": 2.439, "bond_order": 0.95, "charge": 0.28, "angle_from_the_leaving_atom": 123}], "highest_filled_eV": -9.224, "lowest_empty_eV": 0.907}, "etchant_with_its_waters": {"molecules": "OH⁻ + H₂O", "highest_filled_eV": -9.357}}, "mechanism": "associative: the centre takes a new group, and the bond breaks afterwards", "lowest_path_found": [{"point": "the reactants' complex", "molecules": "Ge₃H₇O₂⁻ + 2 H₂O", "free_energy_at_25_C_kJ_per_mol": {"ωB97M-V": -7.7, "PBE0-D3(BJ)": -13.9, "r²SCAN-D4": -18.4, "LC-ωPBE-D3(BJ)": -7.0, "ωB97M-V in C-PCM": -23.3}, "energy_without_thermal_terms_by_ωB97M-V_kJ_per_mol": -53.8, "centre": "Ge2", "centre's_charge": 0.95, "centre's_neighbours": [{"atoms": "Ge2–Ge5", "group": "GeH₃, which leaves", "length_ang": 2.458, "bond_order": 0.9, "charge": 0.19}, {"atoms": "Ge2–O1", "group": "O", "length_ang": 1.751, "bond_order": 0.97, "charge": -1.03, "hydrogen_bonds_accepted": 2, "angle_from_the_leaving_atom": 112}, {"atoms": "Ge2–O3", "group": "OH", "length_ang": 1.857, "bond_order": 0.66, "charge": -0.92, "hydrogen_bonds_accepted": 0, "angle_from_the_leaving_atom": 107}, {"atoms": "Ge2–Ge4", "group": "GeH₃", "length_ang": 2.458, "bond_order": 0.9, "charge": 0.19, "angle_from_the_leaving_atom": 115}]}, {"point": "saddle 1", "what": "Between the two ends of its descents, Ge2–O6 forms and H16 moves from O6 to O7.", "unstable_mode_per_cm": "496i", "that_mode_mostly_changes": ["O6–H16", "O7–H16"], "free_energy_at_25_C_kJ_per_mol": {"ωB97M-V": 17.2, "PBE0-D3(BJ)": 16.7, "r²SCAN-D4": 7.8, "LC-ωPBE-D3(BJ)": 20.5, "ωB97M-V in C-PCM": -2.9}, "energy_without_thermal_terms_by_ωB97M-V_kJ_per_mol": -29.6, "centre": "Ge2", "centre's_charge": 0.94, "centre's_neighbours": [{"atoms": "Ge2–Ge5", "group": "GeH₃, which leaves", "length_ang": 2.443, "bond_order": 0.92, "charge": 0.23}, {"atoms": "Ge2–O1", "group": "OH", "length_ang": 1.82, "bond_order": 0.75, "charge": -0.92, "hydrogen_bonds_accepted": 0, "angle_from_the_leaving_atom": 111}, {"atoms": "Ge2–O3", "group": "OH", "length_ang": 1.855, "bond_order": 0.69, "charge": -0.91, "hydrogen_bonds_accepted": 0, "angle_from_the_leaving_atom": 107}, {"atoms": "Ge2–Ge4", "group": "GeH₃", "length_ang": 2.436, "bond_order": 0.93, "charge": 0.26, "angle_from_the_leaving_atom": 122}, {"atoms": "Ge2–O6", "group": "OH", "length_ang": 2.843, "bond_order": 0.09, "charge": -0.98, "hydrogen_bonds_accepted": 1, "angle_from_the_leaving_atom": 77}], "other_changing_bonds": [{"atoms": "O6–H16", "length_ang": 1.297, "bond_order": 0.37}, {"atoms": "O7–H16", "length_ang": 1.142, "bond_order": 0.5}]}, {"point": "intermediate 1", "what": "an adduct", "molecules": "Ge₃H₉O₃⁻ + H₂O", "free_energy_at_25_C_kJ_per_mol": {"ωB97M-V": 6.7, "PBE0-D3(BJ)": 11.6, "r²SCAN-D4": 3.1, "LC-ωPBE-D3(BJ)": 14.2, "ωB97M-V in C-PCM": -14.1}, "energy_without_thermal_terms_by_ωB97M-V_kJ_per_mol": -50.3, "centre": "Ge2", "centre's_charge": 0.97, "centre's_neighbours": [{"atoms": "Ge2–Ge5", "group": "GeH₃, which leaves", "length_ang": 2.454, "bond_order": 0.9, "charge": 0.19}, {"atoms": "Ge2–O1", "group": "OH", "length_ang": 1.994, "bond_order": 0.51, "charge": -0.98, "hydrogen_bonds_accepted": 0, "angle_from_the_leaving_atom": 94}, {"atoms": "Ge2–O3", "group": "OH", "length_ang": 1.855, "bond_order": 0.68, "charge": -0.91, "hydrogen_bonds_accepted": 0, "angle_from_the_leaving_atom": 116}, {"atoms": "Ge2–Ge4", "group": "GeH₃", "length_ang": 2.448, "bond_order": 0.91, "charge": 0.21, "angle_from_the_leaving_atom": 125}, {"atoms": "Ge2–O6", "group": "OH", "length_ang": 2.018, "bond_order": 0.46, "charge": -0.92, "hydrogen_bonds_accepted": 1, "angle_from_the_leaving_atom": 91}]}, {"point": "saddle 2", "what": "Between the two ends of its descents, Ge2–Ge5 breaks.", "unstable_mode_per_cm": "42i", "that_mode_mostly_changes": ["Ge2–Ge5"], "free_energy_at_25_C_kJ_per_mol": {"ωB97M-V": 25.4, "PBE0-D3(BJ)": 30.0, "r²SCAN-D4": 23.9, "LC-ωPBE-D3(BJ)": 43.5, "ωB97M-V in C-PCM": -2.9}, "energy_without_thermal_terms_by_ωB97M-V_kJ_per_mol": -20.7, "centre": "Ge2", "centre's_charge": 1.28, "centre's_neighbours": [{"atoms": "Ge2–Ge5", "group": "GeH₃, which leaves", "length_ang": 3.327, "bond_order": 0.2, "charge": -0.36}, {"atoms": "Ge2–O1", "group": "OH", "length_ang": 1.843, "bond_order": 0.67, "charge": -0.86, "hydrogen_bonds_accepted": 1, "angle_from_the_leaving_atom": 171}, {"atoms": "Ge2–O3", "group": "OH", "length_ang": 1.819, "bond_order": 0.72, "charge": -0.89, "hydrogen_bonds_accepted": 0, "angle_from_the_leaving_atom": 81}, {"atoms": "Ge2–Ge4", "group": "GeH₃", "length_ang": 2.433, "bond_order": 0.9, "charge": 0.26, "angle_from_the_leaving_atom": 80}, {"atoms": "Ge2–O6", "group": "OH", "length_ang": 1.812, "bond_order": 0.73, "charge": -0.88, "hydrogen_bonds_accepted": 0, "angle_from_the_leaving_atom": 80}]}, {"point": "intermediate 2", "what": "an intermediate with the bond broken and a new group on the centre", "molecules": "Ge₂H₆O₃ + GeH₃⁻ + H₂O", "free_energy_at_25_C_kJ_per_mol": {"ωB97M-V": 18.3, "PBE0-D3(BJ)": 22.0, "r²SCAN-D4": 16.1, "LC-ωPBE-D3(BJ)": 36.9, "ωB97M-V in C-PCM": -6.3}, "energy_without_thermal_terms_by_ωB97M-V_kJ_per_mol": -33.2, "centre": "Ge2", "centre's_charge": 1.36, "centre's_neighbours": [{"atoms": "Ge2–Ge5", "group": "GeH₃, which leaves", "length_ang": 4.147, "bond_order": 0, "charge": -0.38}, {"atoms": "Ge2–O1", "group": "OH", "length_ang": 1.805, "bond_order": 0.75, "charge": -0.89, "hydrogen_bonds_accepted": 0, "angle_from_the_leaving_atom": 161}, {"atoms": "Ge2–O3", "group": "OH", "length_ang": 1.803, "bond_order": 0.75, "charge": -0.89, "hydrogen_bonds_accepted": 0, "angle_from_the_leaving_atom": 64}, {"atoms": "Ge2–Ge4", "group": "GeH₃", "length_ang": 2.443, "bond_order": 0.9, "charge": 0.24, "angle_from_the_leaving_atom": 72}, {"atoms": "Ge2–O6", "group": "OH", "length_ang": 1.8, "bond_order": 0.76, "charge": -0.91, "hydrogen_bonds_accepted": 0, "angle_from_the_leaving_atom": 88}]}, {"point": "saddle 3", "what": "Between the two ends of its descents, H16 moves from O6 to Ge5.", "unstable_mode_per_cm": "1366i", "that_mode_mostly_changes": ["O6–H16", "Ge5–H16"], "free_energy_at_25_C_kJ_per_mol": {"ωB97M-V": 49.5, "PBE0-D3(BJ)": 46.8, "r²SCAN-D4": 32.2, "LC-ωPBE-D3(BJ)": 58.0, "ωB97M-V in C-PCM": 21.4}, "energy_without_thermal_terms_by_ωB97M-V_kJ_per_mol": 13.3, "centre": "Ge2", "centre's_charge": 1.33, "centre's_neighbours": [{"atoms": "Ge2–Ge5", "group": "GeH₄, which leaves", "length_ang": 4.115, "bond_order": 0, "charge": -0.06}, {"atoms": "Ge2–O1", "group": "OH", "length_ang": 1.827, "bond_order": 0.71, "charge": -0.91, "hydrogen_bonds_accepted": 0, "angle_from_the_leaving_atom": 122}, {"atoms": "Ge2–O3", "group": "OH", "length_ang": 1.826, "bond_order": 0.7, "charge": -0.9, "hydrogen_bonds_accepted": 0, "angle_from_the_leaving_atom": 128}, {"atoms": "Ge2–Ge4", "group": "GeH₃", "length_ang": 2.436, "bond_order": 0.9, "charge": 0.23, "angle_from_the_leaving_atom": 74}, {"atoms": "Ge2–O6", "group": "O", "length_ang": 1.76, "bond_order": 0.9, "charge": -0.97, "hydrogen_bonds_accepted": 2, "angle_from_the_leaving_atom": 44}], "other_changing_bonds": [{"atoms": "Ge5–H16", "length_ang": 1.783, "bond_order": 0.62}, {"atoms": "O6–H16", "length_ang": 1.319, "bond_order": 0.32}]}, {"point": "the products' complex", "molecules": "Ge₂H₅O₃⁻ + GeH₄ + H₂O", "free_energy_at_25_C_kJ_per_mol": {"ωB97M-V": -13.7, "PBE0-D3(BJ)": -3.6, "r²SCAN-D4": -16.5, "LC-ωPBE-D3(BJ)": -10.5, "ωB97M-V in C-PCM": -19.1}, "energy_without_thermal_terms_by_ωB97M-V_kJ_per_mol": -57.5, "centre": "Ge2", "centre's_charge": 1.33, "centre's_neighbours": [{"atoms": "Ge2–Ge5", "group": "GeH₄, which leaves", "length_ang": 4.279, "bond_order": 0, "charge": 0.39}, {"atoms": "Ge2–O1", "group": "OH", "length_ang": 1.841, "bond_order": 0.66, "charge": -0.92, "hydrogen_bonds_accepted": 0}, {"atoms": "Ge2–O3", "group": "OH", "length_ang": 1.832, "bond_order": 0.69, "charge": -0.91, "hydrogen_bonds_accepted": 0}, {"atoms": "Ge2–Ge4", "group": "GeH₃", "length_ang": 2.445, "bond_order": 0.87, "charge": 0.18}, {"atoms": "Ge2–O7", "group": "O", "length_ang": 1.726, "bond_order": 1.04, "charge": -1.1, "hydrogen_bonds_accepted": 1}]}], "barrier": {"at_25_C_kJ_per_mol": {"ωB97M-V": 57.2, "PBE0-D3(BJ)": 60.7, "r²SCAN-D4": 50.6, "LC-ωPBE-D3(BJ)": 64.9, "ωB97M-V in C-PCM": 44.8}, "range_over_the_methods_kJ_per_mol": 20.1, "that_range_as_percent_of_ωB97M-V's_barrier": 35, "by_ωB97M-V_it_runs": "from the reactants' complex to saddle 3", "its_parts_by_ωB97M-V_kJ_per_mol": {"energy_in_a_vacuum": 21.7, "the_continuum": 45.5, "zero_point_energy": -14.0, "thermal_enthalpy": -2.3, "minus_T_times_entropy": 6.4}, "the_same_rise_by_the_structures'_B3LYP-D4_kJ_per_mol": 70.6}, "rates": [{"celsius": 25, "barrier_by_ωB97M-V_kJ_per_mol": 57.2, "log10_of_the_rate_per_second_with_1_mol_per_L_of_etchant": {"ωB97M-V": 2.8, "PBE0-D3(BJ)": 2.2, "r²SCAN-D4": 3.9, "LC-ωPBE-D3(BJ)": 1.4, "ωB97M-V in C-PCM": 4.9}, "log10_of_the_dilute_rate_constant_from_the_separate_reactants_by_ωB97M-V_L_per_mol_s": 4.1}, {"celsius": 80, "barrier_by_ωB97M-V_kJ_per_mol": 58.2, "log10_of_the_rate_per_second_with_1_mol_per_L_of_etchant": {"ωB97M-V": 4.3, "PBE0-D3(BJ)": 3.7, "r²SCAN-D4": 5.2, "LC-ωPBE-D3(BJ)": 3.1, "ωB97M-V in C-PCM": 6.1}}], "net_reaction": {"about": "That bond's reaction with the neutral reagent, between separate molecules in the continuum with no explicit water, each at 1 mol/L but for water, which is pure. Against eight measured equilibria, ωB97M-V's net reactions are 28 kJ/mol (109%) too favourable for the four in which HF replaces a borate's OH, and 6 (47%) off on average for the rest.", "smiles": "O + [OH][Ge]([OH])([GeH3])[GeH3] >> [GeH4] + [OH][Ge]([OH])([OH])[GeH3]", "free_energy_at_25_C_kJ_per_mol": {"ωB97M-V": -26.6, "PBE0-D3(BJ)": -15.2, "r²SCAN-D4": -27.3, "LC-ωPBE-D3(BJ)": -22.6, "CCSD(T)": -22.3, "ωB97M-V in C-PCM": -28.3}, "energy_without_thermal_terms_by_ωB97M-V_kJ_per_mol": -6.7}, "starts_in_the_search": 9123, "series": ["Ge–GeH₃, with OH or GeH₃ on the centre, in which what changes is the number of GeH₃ groups on the centre", "Ge(GeH₃)–GeH₃, with H or OH on the centre, in which what changes is the number of OH groups on the centre", "Ge(GeH₃)–GeH₃, with OH or F on the centre, in which what changes is the number of F groups on the centre", "M(OH)₂ with two M′H₃ groups, one of which leaves, in which what changes is the elements M and M′", "Ge(GeH₃)(OH)₂–GeH₃ with each etchant"], "structures_ang": {"the separate cluster": ["O -1.349 -1.132 1.211", "Ge -0.415 0.057 0.174", "O -1.645 1.314 -0.341", "Ge 1.050 1.229 1.732", "Ge 0.430 -1.097 -1.813", "H -1.805 -1.797 0.670", "H -2.152 1.022 -1.116", "H 0.211 1.858 2.860", "H 2.054 0.228 2.332", "H 1.812 2.332 0.977", "H 1.154 -0.086 -2.721", "H 1.410 -2.206 -1.389", "H -0.755 -1.722 -2.577"], "the reactants' complex": ["O -1.505 0.133 -0.281", "Ge 0.212 0.287 -0.590", "O 0.287 0.964 -2.317", "Ge 1.347 -1.892 -0.648", "Ge 1.265 1.956 0.875", "O -2.369 -2.332 -0.179", "O -2.371 1.560 1.731", "H -2.020 -1.380 -0.228", "H 1.204 1.066 -2.618", "H 0.568 -2.895 -1.530", "H 1.459 -2.495 0.769", "H 2.777 -1.765 -1.221", "H 1.067 1.577 2.360", "H 2.785 2.056 0.613", "H 0.651 3.357 0.655", "H -1.723 -2.850 -0.681", "H -1.618 1.646 2.333", "H -2.017 1.008 0.957"], "saddle 1": ["O 0.077 -1.888 -0.581", "Ge 0.703 -0.541 0.471", "O 1.733 -1.556 1.633", "Ge 2.409 0.803 -0.631", "Ge -1.087 0.457 1.800", "O -0.692 1.067 -1.413", "O -2.022 -0.891 -1.979", "H -1.236 1.743 -0.985", "H 1.176 -2.077 2.233", "H 3.816 0.430 -0.106", "H 2.175 2.300 -0.351", "H 2.381 0.564 -2.152", "H -1.028 -0.047 3.261", "H -2.465 0.089 1.214", "H -0.948 1.993 1.814", "H -1.465 0.070 -1.715", "H -0.722 -1.602 -1.103", "H -2.805 -0.913 -1.410"], "intermediate 1": ["O -2.036 0.828 1.196", "Ge -0.366 0.716 0.114", "O -0.272 2.568 0.076", "Ge -1.656 -0.452 -1.607", "Ge 0.923 -0.386 1.887", "O 1.235 0.727 -1.115", "O 1.903 -1.839 -1.484", "H -1.835 1.052 2.117", "H 1.670 -0.875 -1.343", "H -3.048 0.197 -1.789", "H -1.899 -1.924 -1.198", "H -0.964 -0.468 -2.989", "H 0.287 -0.216 3.288", "H 1.031 -1.907 1.620", "H 2.370 0.159 1.959", "H 1.982 1.177 -0.691", "H -1.022 2.901 0.594", "H 1.696 -2.258 -0.636"], "saddle 2": ["O 1.261 1.978 0.490", "Ge 0.389 0.419 0.036", "O -1.272 0.933 0.567", "Ge 0.795 -0.021 -2.323", "Ge -1.202 -2.487 -0.276", "O 1.225 -0.526 1.337", "O 0.597 2.904 2.991", "H 1.145 2.664 -0.186", "H -1.896 0.203 0.416", "H 1.639 -1.301 -2.419", "H -0.567 -0.220 -3.004", "H 1.547 1.166 -2.963", "H -1.132 -3.755 0.693", "H -2.796 -2.372 -0.258", "H -1.125 -3.320 -1.634", "H 0.871 -1.431 1.311", "H 0.825 2.581 2.085", "H -0.306 2.584 3.138"], "intermediate 2": ["O -0.547 1.523 -3.063", "Ge -0.306 0.827 -1.415", "O -1.991 0.228 -1.183", "Ge 1.450 -0.860 -1.225", "Ge -0.993 -1.329 2.061", "O -0.078 2.290 -0.391", "O 0.919 1.477 2.043", "H 0.277 1.881 -3.429", "H -2.046 -0.361 -0.403", "H 0.796 -2.206 -0.884", "H 2.430 -0.432 -0.125", "H 2.168 -0.941 -2.583", "H -2.126 -1.474 0.925", "H -2.012 -1.650 3.255", "H -0.498 -2.843 1.902", "H 0.311 2.050 0.488", "H 1.841 1.195 1.937", "H 0.404 0.624 2.093"], "saddle 3": ["O -0.788 2.228 0.966", "Ge 0.401 0.844 0.895", "O 1.257 0.868 2.507", "Ge 1.933 1.193 -0.966", "Ge -0.156 -2.359 -1.628", "O -0.538 -0.644 0.929", "O -3.039 0.285 1.222", "H -1.680 1.865 1.137", "H 1.897 1.595 2.566", "H 3.022 0.109 -0.927", "H 2.577 2.585 -0.843", "H 1.143 1.095 -2.282", "H 1.325 -2.638 -2.074", "H -0.748 -3.815 -1.657", "H -0.753 -1.776 -2.960", "H -0.377 -1.379 -0.155", "H -2.155 -0.173 1.136", "H -3.320 0.117 2.134"], "the products' complex": ["O -0.065 1.006 2.200", "Ge -1.236 0.085 1.118", "O -2.635 -0.081 2.289", "Ge -0.303 -2.109 0.578", "Ge 2.211 1.355 -1.077", "O -1.300 0.062 -2.547", "O -1.794 1.067 -0.186", "H 0.804 1.083 1.773", "H -2.414 -0.666 3.030", "H -1.344 -2.943 -0.194", "H 0.957 -1.952 -0.291", "H 0.072 -2.856 1.874", "H 3.545 1.984 -1.518", "H 1.116 2.432 -1.046", "H 1.821 0.243 -2.066", "H -0.337 0.096 -2.641", "H -1.477 0.447 -1.624", "H 2.378 0.747 0.327"]}, "run_times": ["search by a learned potential (OrbMol-v2) plus a model of solvation, 3 runs (11 to 18 atoms): 85 to 1,253 s each on 16 vCPUs (AMD EPYC, Intel Xeon).", "convergence of saddles, with the descents to their ends, by B3LYP-D4 in C-PCM water, in PySCF, 3 runs (18 atoms): 552 to 654 s each on 8 vCPUs (Intel Xeon).", "relaxation of the lowest candidates by B3LYP-D4 in C-PCM water, in PySCF, 4 runs (18 atoms): 292 to 421 s each on 8 vCPUs (AMD EPYC, Intel Xeon).", "vibrations by B3LYP-D4 in C-PCM water, in PySCF, 8 runs (13 to 18 atoms): 180 to 488 s each on 16 vCPUs (AMD EPYC, Intel Xeon).", "relaxation of the lowest candidates by B3LYP-D4 in C-PCM water, in PySCF, 5 runs (3 to 13 atoms): 17 to 264 s each on 4 vCPUs (AMD EPYC).", "search by a learned potential (OrbMol-v2) plus a model of solvation, 3 runs (3 to 5 atoms): 10 to 234 s each on 4 vCPUs (AMD EPYC).", "vibrations by B3LYP-D4 in C-PCM water, in PySCF, 4 runs (3 to 11 atoms): 7 to 210 s each on 4 vCPUs (AMD EPYC).", "def2-TZVPD single points in PySCF, in four functionals in SMD water, and in ωB97M-V also in C-PCM and a vacuum, 12 runs (3 to 18 atoms): 18 to 440 s each on 4 vCPUs (AMD EPYC, Intel Xeon)."]}